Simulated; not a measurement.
{"formula": "KPb2Cl5", "space_group": "P2_1/c", "property": "the electronic and static permittivities, Born charges and optical vibrations at Γ", "method": {"name": "the dielectric response, starting from the crystal as relaxed in LDA", "program": "our DFT code", "run_in": "LDA", "as_run": ["Our DFT code calculated the response to a field and the vibrations at Γ by perturbation theory in LDA, for the relaxed crystal."], "by_quantity": ["birefringence: LDA, of the electrons alone, at long wavelengths; in size", "refractive index: LDA, of the electrons alone, at long wavelengths"], "in_general": "Perturbation theory gives the electronic permittivity and, except in most magnets, the Born charges. Where it can't take the ground state's functional, another stands in. Harmonic vibrations give the ions' part. Against measurements, r²SCAN's electronic permittivity was typically 5% off (HSE06's 2%), at worst 31% high or 66% low, and the top frequency 3%. Across 120 crystals, r²SCAN's static permittivity was typically 4% off below 20, and 21% above. Our DFT code gives the electrons' response and force constants. A repeat uses VASP. Our own scripts take slopes where runs give only forces or Berry phases, impose symmetry and sum rules, find the modes, and apply Gonze and Lee's formulas."}, "notes": ["Our DFT code calculated the response to a field and the vibrations at Γ by perturbation theory in LDA, for the relaxed crystal."], "values": {"electronic_permittivity": 4.54, "static_permittivity": 18.6, "refractive_index": 2.132, "birefringence": 0.049, "lowest_optical_vibration_at_Γ_in_cm⁻¹": 34, "highest_vibration_at_Γ_without_the_longitudinal_shift_in_cm⁻¹": 223, "highest_vibration_at_Γ_with_the_longitudinal_shift_in_cm⁻¹": 232}, "structure": {"cell": {"a": 8.621, "b": 7.688, "c": 12.169, "beta": 89.95}, "sites": [["K", "4e", 0.0079, 0.0485, 0.3296], ["Pb", "4e", 0.2454, 0.5712, 0.4927], ["Pb", "4e", 0.5035, 0.0188, 0.3238], ["Cl", "4e", 0.0434, 0.1774, 0.0883], ["Cl", "4e", 0.2635, 0.6914, 0.7228], ["Cl", "4e", 0.273, 0.1604, 0.812], ["Cl", "4e", 0.2723, 0.5383, 0.9987], ["Cl", "4e", 0.456, 0.1676, 0.0984]], "relaxed_in": "LDA", "starting_structure": "a measured one from the Crystallography Open Database"}, "notes_on_the_results": {"notes": ["Electronic permittivity ε∞, with the ions held: 4.59 along b, and from 4.42 to 4.63 in the plane of a and c, with a mean of 4.54. Well below the gap and above the vibrations, the mean gives a refractive index of 2.132, and the birefringence is 0.049.", "Born charges in e, as means over directions, with their range over an element's sites: K +1.35, Pb +3.39 to +3.49, Cl −1.82 to −1.55.", "Static permittivity, with the ions free and the cell held: 21.2 along b, and from 14.6 to 20.0 in the plane of a and c, with a mean of 18.6. Of the 14.1 that the ions add to the mean, 2.34 comes from the vibration at 90 cm⁻¹ (kinetic energy 73% Cl and 20% Pb), 2.11 from that at 98 cm⁻¹ (84% Cl) and 1.41 from that at 48 cm⁻¹ (50% Pb, 28% Cl and 22% K). The lowest vibration that adds 0.1 or more is at 43 cm⁻¹ (87% Pb and 10% Cl), and adds 0.31. The polar vibrations' mean frequency, weighted by what each adds and taken over inverse squares, is 81 cm⁻¹.", "Optical vibrations at Γ, without the longitudinal shift, run from 34 to 223 cm⁻¹, and number 93. The lowest one's kinetic energy is 92% Pb, and the highest one's 99% Cl. With the field that a long polar wave brings, the highest frequency in any direction is 232 cm⁻¹, and that vibration's kinetic energy is 87% Cl."]}, "run_times": {"this_calculation": ["Our DFT code, LDA DFPT Γ-point phonons, permittivity and Born charges with their ground state (32 atoms, 18 k-points, 144-point k-mesh for the field's response in a reduced basis): 31 min on 16 vCPUs (Intel Xeon)."]}}